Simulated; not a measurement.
{"formula": "YCuMgSe3", "space_group": "Cmcm", "property": "orbital make-up of the electronic states", "method": {"name": "r²SCAN, with Löwdin's projections of the states", "program": "our DFT code", "known_error": "In our tests on 61 crystals, our DFT code and VASP agreed within 0.05 eV on a centre and 1 point on a share nine times in ten, but another choice of orbitals often changes a share by 10 to 60% of itself, and typically moves a centre by 0.1 eV, or by 0.3 for an early metal's d and 0.7 for a metal's p."}, "notes": ["Our DFT code projects the states on free atoms' orbitals, made orthogonal by Löwdin's method, and our own script averages over energy, so counts and shares are approximate.", "A shell's centre is the mean energy of the middle 80% of its filled states, over all its element's atoms, and its marks are the means around their 10% and 90% points. Its count includes its share of the bonds, so a formally empty shell has one too.", "Energies are from the valence-band top, and states are counted down to −12 eV, or −17 for Y 4d and Se 4p. A shell may have gaps between its marks, so its centre is a mean and needn't be a level. Weight in a distant band can pull a mark far out, and the centre too.", "The shares of the highest filled and the lowest empty state are means over any states that are degenerate with them. Those within 0.3 eV can differ, since a flatter band nearby can outweigh that state.", "The rest of the states lies in shells that aren't named, such as most elements' outer s, or in no orbital, as between the atoms. Most metals' empty p shells aren't projected on, so their neighbours' counts and shares take in part of that weight.", "The d shell of Y is wide enough to take in part of the neighbours' states, so its weight in the filled states can be too high.", "These states are calculated without spin–orbit coupling, which would split Se 4p.", "The remaining notes are on the crystal's structure and ground state.", "r²SCAN puts Cu's and Ag's filled d levels too high, so such a compound's gap is typically 0.6 to 1.1 eV too narrow, and can close."], "values": {"filled_shells": {"Y 4d": {"electrons_per_atom": 1.9, "centre_eV": null, "lower_mark_eV": null, "upper_mark_eV": -1.0}, "Cu 3d": {"electrons_per_atom": 9.7, "centre_eV": -2.2, "lower_mark_eV": -3.6, "upper_mark_eV": -0.9}, "Se 4p": {"electrons_per_atom": 4.9, "centre_eV": -3.13, "lower_mark_eV": -5.0, "upper_mark_eV": -1.0}}, "shares_within_0.3_eV_of_the_valence_band_top_percent": {"Se 4p": 63, "Cu 3d": 32, "Y 4d": 3, "the rest": 3}, "shares_within_0.3_eV_of_the_conduction_band_bottom_percent": {"Y 4d": 72, "Se 4p": 11, "Cu 3d": 2, "the rest": 16}, "shares_of_the_highest_filled_state_percent": {"Se 4p": 70, "Cu 3d": 27, "the rest": 3}, "shares_of_the_lowest_empty_state_percent": {"Y 4d": 78, "Se 4p": 8, "Cu 3d": 4, "the rest": 11}}, "structure": {"cell": {"a": 3.85, "b": 12.762, "c": 10.687}, "sites": [["Y", "4a", 0, 0, 0], ["Cu", "4c", 0, 0.4804, 0.25], ["Mg", "4c", 0, 0.7684, 0.25], ["Se", "4c", 0, 0.1018, 0.25], ["Se", "8f", 0, 0.3532, 0.082]], "relaxed_in": "r²SCAN", "starting_structure": "a calculated one from the Open Quantum Materials Database"}, "ground_state": {"method": "r²SCAN", "program": "our DFT code", "energy_above_hull_meV_per_atom": 104, "magnetic_order": "none"}, "notes_on_the_results": {"notes": ["Part of Y 4d lies far down, among the s bands, which pull its lower mark down to −11.5 eV, and can pull its centre too, which comes out at −3.73 eV, so neither is given as a value."]}, "run_times": {"this_property": ["Our DFT code, r²SCAN single point with density of states (12 atoms, 147 k-points, 1,350-point k-mesh for the density of states): 46 s on 16 vCPUs (Intel Xeon)."]}}